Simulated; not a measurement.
{"material": "amorphous Ge₀.₆Hf₀.₄O₂ on GaN", "family": "amorphous insulators on GaN and silicon carbide", "design": {"channel": "GaN", "host": "Ge", "guest": "Hf", "share": 0.4, "nitrogen": 0}, "what": "one cell of amorphous Ge₀.₆Hf₀.₄O₂", "formula": "Hf14Ge21O70", "method": "Quenched from the melt with the learned potential PET-MAD, which also gave the vibrations, and relaxed with its cell in r²SCAN (our DFT code). The gap with vibrations is from one snapshot, so its difference from the gap at rest is noisy. A gap is at Γ. It passes over one filled level for every 20 anions, and up to as many empty ones that are spread over fewer than ten atoms. The optical permittivity is from r²SCAN in VASP.", "check_against_measurements": {"summary": "Barriers for holes were compared with 18 photoemission values from three groups, mostly of simple oxides on GaN. A change of insulator within one group's values was 0.63 eV off, against 1.03 eV for predicting no change, but among the metal oxides alone it was hardly better than predicting no change. Barriers for electrons failed the same check (1.6 eV off, no better than no change), and oxynitrides, the interface's own dipole and the other properties are unchecked.", "properties": {"barrier for holes": {"bar": "missed, with an error in a change of 0.63 eV, where 0.5 was allowed and predicting no change gives 1.03", "least_change_taken_as_resolved": "0.65 eV"}}, "failed": {"barrier for electrons": "an error in a change of 1.63 eV, against a bar of 0.50 and 1.60 for predicting no change"}}, "known_limit": "Against 12 measured cases on GaN and SiC, ten of this method's conduction edges were within about 0.8 eV, as often high as low. MgO's was about 3 eV too low, and that of an oxide of Al and Ti 1.5 eV too high. So a change in the barrier for electrons between insulators was no better than predicting none.", "caveats": ["By our own rule, a cell is partly crystallised if its cations' strongest Bragg peak is over half a perfect crystal's. Glassy ones have 0.15 to 0.4 of it, and some lie between.", "The hybrid's gaps of these glasses can miss those of real films by about 2 eV either way. Silica's is 9.9 eV against a measured 8.9 (Afanas'ev and Stesmans, 2000), and MgO's barriers on GaN are 2.3 eV for holes and 0.1 for electrons, against a measured 1.2 and 2.8 (Supardan and colleagues, 2019)."], "quench_ps": 14.4, "partly_crystallised": false, "density_g_cm3": 5.806, "optical_permittivity_zz": 3.183, "gap_ev": {"r2scan": 3.901, "hse06": 5.04, "dielectric_dependent_pbe0": 6.449, "dielectric_dependent_pbe0_with_vibrations": 6.356}, "cations": {"Ge": {"anions_around": 4.19, "median_bond_angstrom": 1.756}, "Hf": {"anions_around": 6.286, "median_bond_angstrom": 2.122}}, "largest_force_left_ev_angstrom": 0.042, "structure_from_learned_potential": {"lattice_angstrom": [[11.375, 0.0, 0.0], [0.0, 11.375, 0.0], [0.0, 0.0, 11.375]], "sites_fractional": [["Ge", 0.1083, 0.5097, 0.8444], ["O", 0.6634, 0.7832, 0.6293], ["O", 0.1545, 0.8557, 0.201], ["Ge", 0.6921, 0.9272, 0.5781], ["O", 0.6989, 0.7492, 0.1256], ["O", 0.2859, 0.8506, 0.9665], ["O", 0.9642, 0.7072, 0.3218], ["O", 0.5305, 0.3789, 0.2447], ["O", 0.9508, 0.1421, 0.7557], ["O", 0.6586, 0.4744, 0.4341], ["O", 0.9621, 0.1084, 0.5117], ["O", 0.3323, 0.8409, 0.4882], ["O", 0.8366, 0.6194, 0.9777], ["O", 0.0742, 0.8884, 0.4298], ["Hf", 0.4348, 0.9057, 0.8899], ["Ge", 0.5731, 0.6672, 0.1009], ["Hf", 0.8048, 0.7992, 0.9781], ["O", 0.0341, 0.3311, 0.6193], ["Ge", 0.5062, 0.2643, 0.1494], ["Hf", 0.6337, 0.1559, 0.7099], ["O", 0.1057, 0.664, 0.811], ["Ge", 0.0112, 0.7528, 0.7272], ["Ge", 0.0065, 0.3993, 0.3689], ["O", 0.4185, 0.4742, 0.832], ["O", 0.9621, 0.4607, 0.8312], ["O", 0.3589, 0.061, 0.3012], ["O", 0.0354, 0.2645, 0.9336], ["Hf", 0.2439, 0.2172, 0.278], ["O", 0.4545, 0.7763, 0.7717], ["O", 0.5569, 0.6144, 0.2487], ["O", 0.1947, 0.7027, 0.377], ["O", 0.7277, 0.722, 0.3784], ["Ge", 0.0348, 0.1806, 0.6287], ["Ge", 0.3678, 0.3589, 0.7414], ["O", 0.3725, 0.8569, 0.2255], ["Hf", 0.575, 0.4215, 0.8806], ["O", 0.8676, 0.3497, 0.4056], ["O", 0.3481, 0.998, 0.7724], ["O", 0.2787, 0.3972, 0.2851], ["Hf", 0.8663, 0.2875, 0.9137], ["Ge", 0.0044, 0.0208, 0.3937], ["O", 0.1211, 0.6535, 0.117], ["Ge", 0.9075, 0.994, 0.7728], ["Ge", 0.1075, 0.1676, 0.0218], ["Hf", 0.4185, 0.5027, 0.2981], ["Hf", 0.2451, 0.9134, 0.3499], ["O", 0.7755, 0.9299, 0.4521], ["Ge", 0.4749, 0.992, 0.2102], ["O", 0.1434, 0.2612, 0.1427], ["O", 0.7456, 0.4042, 0.8356], ["Hf", 0.2887, 0.7572, 0.1043], ["Hf", 0.7454, 0.8705, 0.2868], ["Ge", 0.0537, 0.6844, 0.4463], ["Ge", 0.0351, 0.7569, 0.1937], ["O", 0.8709, 0.7288, 0.7928], ["O", 0.7367, 0.1764, 0.8553], ["O", 0.3115, 0.2471, 0.8289], ["O", 0.8223, 0.1627, 0.0525], ["O", 0.22, 0.6079, 0.5863], ["O", 0.1723, 0.4739, 0.9764], ["O", 0.3283, 0.5809, 0.169], ["O", 0.776, 0.9987, 0.6931], ["O", 0.8814, 0.9515, 0.9165], ["O", 0.1994, 0.4387, 0.7444], ["O", 0.5793, 0.132, 0.1829], ["O", 0.6529, 0.8128, 0.8908], ["O", 0.5864, 0.9255, 0.2917], ["O", 0.0372, 0.0518, 0.097], ["Hf", 0.8192, 0.5518, 0.7701], ["O", 0.6393, 0.5898, 0.7862], ["O", 0.7491, 0.9618, 0.0997], ["O", 0.8922, 0.0099, 0.279], ["O", 0.9871, 0.7105, 0.5812], ["O", 0.192, 0.0784, 0.9319], ["O", 0.8354, 0.3817, 0.0546], ["O", 0.4147, 0.593, 0.4454], ["O", 0.1257, 0.3059, 0.4101], ["O", 0.5273, 0.2983, 0.7506], ["O", 0.793, 0.5356, 0.2291], ["O", 0.7152, 0.2684, 0.592], ["O", 0.8227, 0.5002, 0.6086], ["O", 0.4569, 0.7257, 0.0298], ["O", 0.0258, 0.4544, 0.2288], ["Ge", 0.2521, 0.1106, 0.7929], ["Ge", 0.3074, 0.6904, 0.493], ["O", 0.4964, 0.9813, 0.054], ["O", 0.0264, 0.906, 0.7241], ["O", 0.6237, 0.5295, 0.0353], ["O", 0.3601, 0.2296, 0.1427], ["Ge", 0.7823, 0.5176, 0.0789], ["O", 0.052, 0.522, 0.4585], ["Ge", 0.8879, 0.0376, 0.1163], ["Ge", 0.7655, 0.3905, 0.5171], ["Hf", 0.1753, 0.476, 0.1455], ["Ge", 0.5992, 0.7385, 0.7627], ["O", 0.5707, 0.2803, 0.0054], ["O", 0.9176, 0.8243, 0.1244], ["O", 0.1417, 0.0754, 0.3361], ["O", 0.564, 0.0466, 0.8529], ["Ge", 0.6921, 0.5848, 0.3333], ["O", 0.5832, 0.034, 0.5926], ["O", 0.3356, 0.3565, 0.5893], ["Hf", 0.6456, 0.0971, 0.0008], ["Hf", 0.1762, 0.4294, 0.5692], ["O", 0.174, 0.1226, 0.6587]]}, "structure_after_r2scan": {"lattice_angstrom": [[11.791, 0.044, -0.104], [0.044, 11.233, 0.229], [-0.104, 0.229, 11.113]], "sites_fractional": [["Ge", 0.0935, 0.5043, 0.847], ["O", 0.6585, 0.7867, 0.623], ["O", 0.1609, 0.8593, 0.1968], ["Ge", 0.6879, 0.9338, 0.5747], ["O", 0.7018, 0.7433, 0.126], ["O", 0.2912, 0.8559, 0.9626], ["O", 0.9729, 0.7124, 0.3109], ["O", 0.5275, 0.3768, 0.2501], ["O", 0.946, 0.1449, 0.7498], ["O", 0.6612, 0.4687, 0.441], ["O", 0.9676, 0.0967, 0.508], ["O", 0.3317, 0.8373, 0.4984], ["O", 0.8285, 0.615, 0.9788], ["O", 0.081, 0.8769, 0.4343], ["Hf", 0.4356, 0.9107, 0.888], ["Ge", 0.5751, 0.6691, 0.1033], ["Hf", 0.7996, 0.7952, 0.9745], ["O", 0.0196, 0.3353, 0.6034], ["Ge", 0.5027, 0.2642, 0.1525], ["Hf", 0.6374, 0.1564, 0.7087], ["O", 0.094, 0.6627, 0.8177], ["Ge", 0.0038, 0.7531, 0.7264], ["Ge", 0.0097, 0.4015, 0.3718], ["O", 0.4237, 0.4745, 0.8181], ["O", 0.9496, 0.4632, 0.8387], ["O", 0.3598, 0.0579, 0.3053], ["O", 0.0243, 0.2657, 0.9358], ["Hf", 0.2468, 0.2161, 0.2843], ["O", 0.4556, 0.7831, 0.7676], ["O", 0.5573, 0.6148, 0.2553], ["O", 0.201, 0.7029, 0.3785], ["O", 0.7359, 0.7193, 0.3825], ["Ge", 0.0296, 0.1837, 0.6215], ["Ge", 0.3887, 0.3533, 0.73], ["O", 0.3723, 0.855, 0.2296], ["Hf", 0.5766, 0.4301, 0.8788], ["O", 0.8721, 0.3563, 0.402], ["O", 0.3464, 0.0083, 0.7699], ["O", 0.2818, 0.3963, 0.2951], ["Hf", 0.8593, 0.2854, 0.9211], ["Ge", 0.0109, 0.0125, 0.3888], ["O", 0.1295, 0.6582, 0.1124], ["Ge", 0.9029, 0.9971, 0.7687], ["Ge", 0.1056, 0.1706, 0.0237], ["Hf", 0.419, 0.4999, 0.3033], ["Hf", 0.2489, 0.9092, 0.3521], ["O", 0.7697, 0.9412, 0.4495], ["Ge", 0.4728, 0.989, 0.2153], ["O", 0.1479, 0.2595, 0.1455], ["O", 0.7401, 0.4048, 0.837], ["Hf", 0.2926, 0.7586, 0.1049], ["Hf", 0.7412, 0.8731, 0.2897], ["Ge", 0.0593, 0.6958, 0.4428], ["Ge", 0.0441, 0.7636, 0.1823], ["O", 0.866, 0.7325, 0.7893], ["O", 0.7346, 0.1747, 0.859], ["O", 0.3251, 0.25, 0.8252], ["O", 0.8252, 0.1522, 0.0563], ["O", 0.2241, 0.6025, 0.5963], ["O", 0.1659, 0.4685, 0.9792], ["O", 0.3316, 0.5795, 0.1675], ["O", 0.771, 0.9988, 0.6937], ["O", 0.8761, 0.9559, 0.9177], ["O", 0.1726, 0.4272, 0.7478], ["O", 0.5739, 0.1283, 0.1899], ["O", 0.6529, 0.8136, 0.8861], ["O", 0.5828, 0.9127, 0.2936], ["O", 0.0388, 0.0505, 0.0958], ["Hf", 0.8132, 0.5546, 0.7692], ["O", 0.6364, 0.5928, 0.7836], ["O", 0.7497, 0.9535, 0.1012], ["O", 0.903, 0.9906, 0.2742], ["O", 0.9888, 0.705, 0.58], ["O", 0.1946, 0.0903, 0.9346], ["O", 0.8219, 0.373, 0.0644], ["O", 0.4148, 0.5921, 0.4501], ["O", 0.1251, 0.3015, 0.4095], ["O", 0.5368, 0.3031, 0.7399], ["O", 0.7885, 0.5336, 0.2362], ["O", 0.7297, 0.2636, 0.5951], ["O", 0.8243, 0.503, 0.6073], ["O", 0.4605, 0.7319, 0.0322], ["O", 0.0298, 0.4563, 0.2255], ["Ge", 0.2522, 0.1206, 0.7929], ["Ge", 0.3094, 0.6846, 0.5012], ["O", 0.4953, 0.9834, 0.0556], ["O", 0.0172, 0.9082, 0.7232], ["O", 0.6214, 0.5302, 0.0374], ["O", 0.3601, 0.2373, 0.1457], ["Ge", 0.7753, 0.5124, 0.0849], ["O", 0.0597, 0.527, 0.4549], ["Ge", 0.8957, 0.0162, 0.1006], ["Ge", 0.7764, 0.3887, 0.5175], ["Hf", 0.1774, 0.4781, 0.1498], ["Ge", 0.5946, 0.7433, 0.7585], ["O", 0.5689, 0.2817, 0.0073], ["O", 0.9325, 0.8313, 0.1], ["O", 0.146, 0.0687, 0.3394], ["O", 0.5648, 0.0493, 0.8539], ["Ge", 0.6911, 0.5844, 0.3386], ["O", 0.5823, 0.0401, 0.5881], ["O", 0.3331, 0.3604, 0.584], ["Hf", 0.6449, 0.0966, 0.0066], ["Hf", 0.1729, 0.4279, 0.5741], ["O", 0.1694, 0.1397, 0.6594]]}, "run_times": ["r²SCAN and HSE06 on the channel's crystal in our DFT code (4 atoms): 11 s on 16 vCPUs (Intel Xeon).", "melt, quench and vibrations of the glass with PET-MAD, 6 runs (105 atoms): 1,406 to 3,034 s each on 4 vCPUs (AMD EPYC).", "r²SCAN relaxation of the glass in our DFT code, 6 runs (105 atoms): 197 to 761 s each on 16 vCPUs (Intel Xeon).", "levels of the glass in our DFT code, once with HSE06 and twice with dielectric-dependent PBE0, 6 runs (105 atoms): 681 to 1,047 s each on 16 vCPUs (Intel Xeon).", "melt and quench of the insulator on the channel with PET-MAD, 10 runs (291 atoms): 1,148 to 2,631 s each on 16 vCPUs (AMD EPYC).", "r²SCAN relaxation of the stack in our DFT code, 10 runs (381 atoms): 416 to 1,495 s each on 16 vCPUs (Intel Xeon)."]}